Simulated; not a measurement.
{"formula": "PdInGa2", "space_group": "Cmcm", "property": "orbital make-up of the electronic states", "method": {"name": "r²SCAN, with Löwdin's projections of the states", "program": "our DFT code", "known_error": "In our tests on 61 crystals, our DFT code and VASP agreed within 0.05 eV on a centre and 1 point on a share nine times in ten, but another choice of orbitals often changes a share by 10 to 60% of itself, and typically moves a centre by 0.1 eV, or by 0.3 for an early metal's d and 0.7 for a metal's p."}, "notes": ["Our DFT code projects the states on free atoms' orbitals, made orthogonal by Löwdin's method, and our own script averages over energy, so counts and shares are approximate.", "A shell's centre is the mean energy of the middle 80% of its filled states, over all its element's atoms, and its marks are the means around their 10% and 90% points. Its count includes its share of the bonds, so a formally empty shell has one too.", "Energies are from the Fermi level, and states are counted down to −12 eV, or −17 for In 5s, In 5p, Ga 4s and Ga 4p. A shell may have gaps between its marks, so its centre is a mean and needn't be a level. Weight in a distant band can pull a mark far out, and the centre too.", "Densities of states are of both spins, and are converged to about 5%, except beside narrow peaks and in dips. Those at the Fermi level are averaged over about 0.1 eV, so beside a steep edge they take in its tail.", "The rest of the states lies in shells that aren't named, such as most elements' outer s, or in no orbital, as between the atoms. Most metals' empty p shells aren't projected on, so their neighbours' counts and shares take in part of that weight.", "These states are calculated without spin–orbit coupling, which would split In 5p."], "structure": {"cell": {"a": 3.882, "b": 9.222, "c": 8.08}, "sites": [["Pd", "4c", 0, 0.2118, 0.25], ["In", "4c", 0, 0.9261, 0.25], ["Ga", "8f", 0, 0.359, 0.5398]], "relaxed_in": "r²SCAN", "starting_structure": "a calculated one from the Alexandria database"}, "values": {"filled_shells": {"Pd 4d": {"electrons_per_atom": 9.2, "centre_eV": -4.01, "lower_mark_eV": -5.6, "upper_mark_eV": -2.5}, "In 5s": {"electrons_per_atom": 1.1, "centre_eV": -5.2, "lower_mark_eV": -9.1, "upper_mark_eV": -1.1}, "In 5p": {"electrons_per_atom": 1.7, "centre_eV": -4.37, "lower_mark_eV": -9.0, "upper_mark_eV": -0.9}, "Ga 4s": {"electrons_per_atom": 1.1, "centre_eV": -6.25, "lower_mark_eV": -9.7, "upper_mark_eV": -1.8}, "Ga 4p": {"electrons_per_atom": 2.1, "centre_eV": -3.79, "lower_mark_eV": -8.3, "upper_mark_eV": -0.6}}, "states_at_the_fermi_level_per_eV_per_atom": 0.25, "mean_states_per_eV_per_atom_in_ranges_from_the_fermi_level": {"−1.5 to 0 eV": 0.33, "−0.3 to 0 eV": 0.29, "0 to 0.3 eV": 0.24, "0 to 1.5 eV": 0.34}, "shares_at_the_fermi_level_percent": {"Ga 4p": 49, "In 5p": 14, "Pd 4d": 13, "Ga 4s": 12, "In 5s": 8, "the rest": 5}, "states_at_the_fermi_level_per_eV_per_atom_of_its_element": {"Pd 4d": 0.13, "In 5s": 0.08, "In 5p": 0.14, "Ga 4s": 0.061, "Ga 4p": 0.25}}, "ground_state": {"method": "r²SCAN", "program": "our DFT code", "energy_above_hull_meV_per_atom": 39, "magnetic_order": "none"}, "notes_on_the_results": {"notes": ["Within 1.5 eV of the Fermi level the density of states, per eV and atom and averaged over about 0.1 eV, is highest (0.43) at +0.80 eV. Within 1.5 eV of the Fermi level it is lowest (0.24) at +0.20 eV."]}, "run_times": {"this_property": ["Our DFT code, r²SCAN single point with density of states (8 atoms, 500 k-points, 2,592-point k-mesh for the density of states): 23 s on 16 vCPUs (AMD EPYC)."]}}